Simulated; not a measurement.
{"formula": "CaV3Sb4", "space_group": "Fmmm", "property": "surface energy and work function", "of": {"face": "(0 1 1)", "termination": "Sb, with Sb at 0.36 Å and V at 0.57 Å beneath it as cut"}, "method": {"name": "r²SCAN on a slab", "program": "dft", "known_error": "In our r²SCAN tests on four faces of Fe and Ni, work functions were 0.25 to 1.0 eV too low, and Fe's mean surface energy matched measurement; other magnets' are untested."}, "notes": ["The slab was started in the crystal's magnetic order, and no other was tried at the face.", "The surface stress is rough: in our test on one face of a metal, it went from 0.8 to 1.9 N/m with the mesh and the thickness.", "The moments are sizes, for each element's outermost atoms, however deep those lie. Each is within a sphere whose radius is about 0.4 of its atom's shortest bond, so a change in that bond at the face changes the value by that alone.", "The cut breaks 13.5 V–Sb (2.73 to 2.98 Å), 5.4 Ca–Sb (3.48 Å), 5.4 V–V (2.80 to 2.99 Å) and 1.3 Sb–Sb (3.11 Å) bonds per nm², for the two new faces together.", "The slab is bare and stoichiometric. A learned potential (PET-OMat) chose its cut and starting positions, from which r²SCAN relaxed it. A reconstruction may have been missed, and no other thickness was tried.", "The values leave out spin–orbit coupling.", "The remaining notes are on the crystal's structure and ground state.", "r²SCAN can give a metal moments that are too large, or that the real one lacks, and can choose the wrong order.", "r²SCAN's large moments on V made several metals' volumes over 5% too large in our tests."], "caution": "The crystal's structure or ground state is in some doubt; see the notes after the results.", "values": {"surface_energy_J_per_m2": 0.91, "work_function_eV": 4.38, "tensile_surface_stress_averaged_over_directions_N_per_m": 0.1, "outer_atoms_move_out_from_slab_middle_A": {"Sb": -0.08}, "moment_within_spheres_of_topmost_atoms_μB": {"V": 1.89}, "their_moment_within_spheres_in_the_crystal_μB": {"V": 1.75}}, "structure": {"cell": {"a": 5.673, "b": 10.084, "c": 24.122}, "sites": [["Ca", "8i", 0, 0, 0.1954], ["V", "8i", 0, 0, 0.4127], ["V", "16j", 0.25, 0.25, 0.0928], ["Sb", "8h", 0, 0.328, 0], ["Sb", "8i", 0, 0, 0.0645], ["Sb", "16m", 0, 0.156, 0.3179]], "relaxed_in": "r²SCAN", "starting_structure": "a calculated one from the Open Quantum Materials Database", "slab": {"atoms": 96, "thickness_A": 14.0, "surface_cell": {"a": 5.67, "b": 26.14, "gamma": 90.0}}}, "ground_state": {"method": "r²SCAN", "program": "dft", "energy_above_hull_meV_per_atom": 56, "magnetic_order": "antiferromagnetic"}, "notes_on_the_results": {"notes": ["Another cut of this face gives 0.8 J/m².", "The remaining notes are on the crystal's structure and ground state.", "In its magnetic order, a distortion shifts atoms by up to 0.09 Å, which is averaged out in the structure that is given."]}, "run_times": {"this_property": ["The learned potential PET-OMat, first guess at the structure, which DFT may not use (32 atoms): 9 s on 4 vCPUs (AMD EPYC).", "The learned potential PET-OMat, screening and relaxations of candidate slabs, 3 runs (at most 96 atoms): from 64 s (1 face) to 2.0 min (8 faces) on 16 vCPUs (AMD EPYC), summing to 4.6 min.", "r²SCAN relaxation in a fixed cell (32 atoms, 28 k-points, spin-polarised, cell with vacuum, 4 steps): 60 s on 16 vCPUs (Intel Xeon).", "r²SCAN relaxation in a fixed cell, 4 runs (96 atoms, spin-polarised, cell with vacuum): from 5.8 min (14 k-points, 7 steps) to 10 min (14 k-points, 9 steps) on 32 vCPUs (AMD EPYC), summing to 30 min.", "r²SCAN single point, 6 runs (spin-polarised): from 65 s (32 atoms, 60 k-points, cell with vacuum) to 8.0 min (96 atoms, 30 k-points, cell with vacuum) on 16 vCPUs (AMD EPYC), summing to 28 min.", "r²SCAN single point, 2 runs (96 atoms, 25 k-points, spin-polarised, cell with vacuum): 11 to 13 min each on 32 vCPUs (AMD EPYC).", "Together these used 38 vCPU-hours.", "These runs were for 5 cuts of its faces together."]}}